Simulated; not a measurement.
{"formula": "RbTeS3", "space_group": "P-1", "property": "orbital make-up of the electronic states", "method": {"name": "r²SCAN+rVV10, with Löwdin's projections of the states", "program": "our DFT code", "known_error": "In our tests on 61 crystals, our DFT code and VASP agreed within 0.05 eV on a centre and 1 point on a share nine times in ten, but another choice of orbitals often changes a share by 10 to 60% of itself, and typically moves a centre by 0.1 eV, or by 0.3 for an early metal's d and 0.7 for a metal's p."}, "notes": ["Our DFT code projects the states on free atoms' orbitals, made orthogonal by Löwdin's method, and our own script averages over energy, so counts and shares are approximate.", "A shell's centre is the mean energy of the middle 80% of its filled states, over all its element's atoms, and its marks are the means around their 10% and 90% points. Its count includes its share of the bonds, so a formally empty shell has one too.", "Energies are from the valence-band top, and states are counted down to −17 eV. A shell may have gaps between its marks, so its centre is a mean and needn't be a level. Weight in a distant band can pull a mark far out, and the centre too.", "The shares of the highest filled and the lowest empty state are means over any states that are degenerate with them. Those within 0.3 eV can differ, since a flatter band nearby can outweigh that state.", "The rest of the states lies in shells that aren't named, such as most elements' outer s, or in no orbital, as between the atoms. Most metals' empty p shells aren't projected on, so their neighbours' counts and shares take in part of that weight.", "These states are calculated without spin–orbit coupling, which would split Rb 4p and Te 5p.", "The remaining notes are on the crystal's structure and ground state.", "The gap in r²SCAN+rVV10 is typically 20 to 30% too narrow, by our tests."], "caution": "The crystal's structure or ground state is in some doubt; see the notes after the results.", "structure": {"cell": {"a": 6.636, "b": 6.312, "c": 8.403, "alpha": 69.32, "beta": 69.66, "gamma": 65.97}, "sites": [["Rb", "2i", 0.0111, 0.3089, 0.3464], ["Te", "2i", 0.2988, -0.0115, 0.8771], ["S", "2i", 0.0654, 0.8472, 0.2037], ["S", "2i", 0.3228, 0.3174, 0.9247], ["S", "2i", 0.4944, 0.139, 0.5434]], "relaxed_in": "r²SCAN+rVV10", "starting_structure": "a calculated one from the Alexandria database"}, "values": {"filled_shells": {"Rb 4p": {"electrons_per_atom": 6.0, "centre_eV": -10.37, "lower_mark_eV": -10.6, "upper_mark_eV": -10.2}, "Te 5s": {"electrons_per_atom": 1.8, "centre_eV": -11.6, "lower_mark_eV": -15.2, "upper_mark_eV": -4.3}, "Te 5p": {"electrons_per_atom": 3.1, "centre_eV": null, "lower_mark_eV": null, "upper_mark_eV": -2.4}, "S 3p": {"electrons_per_atom": 4.6, "centre_eV": -2.27, "lower_mark_eV": -5.8, "upper_mark_eV": -0.4}}, "shares_within_0.3_eV_of_the_valence_band_top_percent": {"S 3p": 92, "Te 5p": 2, "Te 5s": 2, "the rest": 3}, "shares_within_0.3_eV_of_the_conduction_band_bottom_percent": {"S 3p": 42, "Te 5p": 40, "Te 5s": 5, "the rest": 13}, "shares_of_the_highest_filled_state_percent": {"S 3p": 94, "Te 5p": 1, "Te 5s": 1, "the rest": 3}, "shares_of_the_lowest_empty_state_percent": {"Te 5p": 42, "S 3p": 40, "Te 5s": 5, "the rest": 13}}, "ground_state": {"method": "r²SCAN+rVV10", "program": "our DFT code", "energy_above_hull_meV_per_atom": 6, "magnetic_order": "none"}, "notes_on_the_results": {"notes": ["Part of Te 5p lies far down, among the s bands, which pull its lower mark down to −12.0 eV, and can pull its centre too, which comes out at −5.05 eV, so neither is given as a value.", "The highest energy at which Rb 4p holds most of the states is −10.13 eV, with no empty range between that and the next filled states.", "The remaining notes are on the crystal's structure and ground state.", "The crystal lies 6 meV per atom above another structure of this formula, one built by analogy in space group P2_1/c."]}, "run_times": {"this_property": ["Our DFT code, r²SCAN+rVV10 single point with density of states (10 atoms, 100 k-points, 800-point k-mesh for the density of states): 61 s on 16 vCPUs (Intel Xeon)."]}}